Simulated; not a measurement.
{"formula": "Ca2AmSbO6", "space_group": "Pc", "property": "effective masses", "method": {"name": "r²SCAN without spin–orbit coupling or phonons, as the bare bands' conductivity masses, averaged over each edge's carriers at 300 K", "program": "The DFT code and BoltzTraP2 26.3.1"}, "notes": ["A carrier's mass is the harmonic mean over directions.", "The distance to the next band is the least at one k-point, among the states within 0.1 eV of the edge.", "A density-of-states mass is that of one band with both spins which would hold as many carriers.", "The moments are held in their order, which a real crystal may have lost at 300 K. Another order, even of nearly the same energy, can halve or double a heavy mass.", "Values are capped at 50 mₑ. A heavier mass is only rough, and the interpolation's noise can make it far too light.", "In reality an actinide's 5f bands are much changed by spin–orbit coupling and by correlation, which are left out, so the figures for any edge that is made of them are only a rough guide.", "Coordinates of k are in the reciprocal axes of the conventional cell.", "The remaining notes are on the crystal's structure and ground state.", "Nearly all the compounds of Am from which the hull is built are copies of like elements' compounds, so a missing competing phase is likelier than usual.", "A partly filled 5f shell has several states in r²SCAN, and a calculation can end in one that is up to 0.1 eV per atom above the lowest, with another gap and another ranking of the magnetic orders. In our tests against measurement, r²SCAN bound trivalent americium too weakly, by about 0.8 eV for each Am atom, and tetravalent by 0.4. So it can make americium divalent where it really isn't.", "The ground state's moments on americium are the spins alone, without the orbital moments that spin–orbit coupling brings. In trivalent americium, the usual kind, the orbital moment cancels the spin, so americium may really have no moment.", "r²SCAN puts the filled 5f levels of americium too high and the empty ones too low, so the real gap may be much wider than r²SCAN's, as it was by 1.5 to 2 eV in our tests of three dioxides.", "With spin–orbit coupling a gap in r²SCAN is usually too narrow, so it needn't be nearer the real one than the gap without.", "r²SCAN can choose the wrong magnetic order, or give one to a crystal that really has none."], "caution": "Some of these results are doubtful; see the notes after them.", "values": {"electron_mass_mₑ": 10, "electron_masses_by_direction_mₑ": {"at 8° from the normal to the ab plane": 5.3, "along b": 16, "at 8° from a": 21}, "electron_density_of_states_mass_mₑ": 4.9, "effective_density_of_conduction_states_at_300_K_per_cm3": 2.7e+20, "conduction_bottom_at": "zone-boundary point k = (0, 0.5, 0)", "distance_to_the_next_conduction_band_of_its_spin_eV": 0.0, "distance_to_the_conduction_bottom_of_the_other_spin_eV": 2.12, "hole_mass_mₑ": 37, "hole_masses_by_direction_mₑ": {"at 4° from a": 22, "at 4° from the normal to the ab plane": 36, "along b": "over 50"}, "hole_density_of_states_mass_mₑ": 13, "effective_density_of_valence_states_at_300_K_per_cm3": 1.2e+21, "valence_top_at": "Γ", "distance_to_the_next_valence_band_of_its_spin_eV": 0.0, "distance_to_the_valence_top_of_the_other_spin_eV": 1.79}, "structure": {"cell": {"a": 5.622, "b": 5.877, "c": 9.83, "beta": 124.46}, "sites": [["Ca", "2a", 0, 0.1974, 0], ["Ca", "2a", 0.2326, 0.2471, 0.746], ["Am", "2a", 0.4664, 0.306, 0.4916], ["Sb", "2a", 0.7323, 0.2479, 0.2455], ["O", "2a", 0.0788, 0.0767, 0.2992], ["O", "2a", 0.3931, 0.4245, 0.1975], ["O", "2a", 0.4995, 0.0386, 0.6774], ["O", "2a", 0.6145, 0.3027, 0.0155], ["O", "2a", 0.8427, 0.1916, 0.4755], ["O", "2a", 0.9728, 0.4689, 0.814]], "relaxed_in": "r²SCAN", "starting_structure": "a guess, made by putting other elements into another crystal's structure, with its cell estimated from like compounds, by learned potentials and a fit to DFT's volumes"}, "ground_state": {"method": "r²SCAN", "program": "dft", "energy_above_hull_meV_per_atom": 0, "magnetic_order": "ferromagnetic", "kind_of_order_is_decided_in_this_method": false}, "notes_on_the_results": {"notes": ["Holes, whose edge lies at Γ: 22.1 mₑ at 4° from a, 36.4 at 4° from the normal to the ab plane and 110 along b, with a harmonic mean of 36.9. Their density-of-states mass, that of one band with both spins which would hold as many carriers as all their valleys do, is 13.4 mₑ. At the edge's own wavevector, the next band of its spin lies 0.06 eV lower. Among the states within 0.1 eV of the edge, that vertical distance falls to zero. The other spin's edge lies about 1.79 eV lower.", "HSE06 puts the valence top at zone-boundary point k = (0, 0.5, 0), so the holes' masses may differ from these.", "The gap of these bands, 0.62 eV, is well under HSE06's, 3.28, so their edges may be other states than the real ones, or have other shapes.", "The remaining notes are on the crystal's structure and ground state.", "The magnetic order is undecided, since the lowest states are too close to rank with confidence."], "on_the_method": {"known_error": "We have no test on magnets or on bands as narrow as its electrons' and holes', whose masses depend strongly on the functional, and whose real carriers often hop as small polarons."}}, "run_times": {"this_property": ["r²SCAN single point with band energies, 6 runs (20 atoms, 192 k-points, spin-polarised): from 67 s (bands at 20 k-points) to 7.1 min (bands at 320 k-points) on 16 vCPUs, summing to 28 min.", "BoltzTraP2, band interpolation and Boltzmann transport (20 atoms, 8 bands, 290 irreducible k-points): 5 s on 4 vCPUs (AMD EPYC).", "Together these used 7.4 vCPU-hours."]}}